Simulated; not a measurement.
{"formula": "Sc2MgIr2", "space_group": "Immm", "property": "relaxed structure and formation energy", "method": {"name": "r²SCAN", "program": "dft", "known_error": "On alloys and other crystals with few anions or none in our tests, it missed measured formation enthalpies by 0.05 eV per atom and volumes by 1.5% on average. Its competing phases and elements may have used any of our builds. Put on one zero, their energies agreed within 0.13 meV per atom in nine of ten, but about one magnetic run in fifty ended in another state."}, "notes": ["A learned potential took the relaxation's first steps, and DFT finished it. No distortion of lower symmetry was looked for, except any that an order of spins or orbitals brings, so the crystal may be unstable against one.", "The values with spin–orbit coupling rest on a further run, with no atom moved. All the others leave it out.", "The hull is built from a list of measured and predicted phases of these elements, in the same method. Most of those were relaxed by a learned potential and then loosely by DFT, which in a few left the potential's cell as it was.", "In our tests the cohesive energies of 22 transition metals missed by 0.4 eV per atom on average, and a compound carries its elements' errors in proportion.", "The states at the Fermi level are averaged over about 0.1 eV.", "The formation energy is relative to hcp Sc (ferromagnetic in r²SCAN, unlike the real metal; the moments lower that metal by about 40 meV per Sc atom), hcp Mg and fcc Ir.", "Our list of phases has no other structure of this formula, so none was compared."], "structure": {"cell": {"a": 4.215, "b": 5.731, "c": 7.552}, "sites": [["Sc", "4i", 0, 0, 0.2957], ["Mg", "2b", 0, 0.5, 0.5], ["Ir", "4g", 0, 0.2745, 0]], "relaxed_in": "r²SCAN", "before_relaxation": {"source": "a calculated one from the Alexandria database", "space_group": "Immm", "cell": {"a": 4.262, "b": 5.756, "c": 7.556}, "sites": [["Sc", "4i", 0, 0, 0.2958], ["Mg", "2b", 0, 0.5, 0.5], ["Ir", "4g", 0, 0.2741, 0]]}}, "values": {"formation_energy_eV_per_atom": -0.805, "energy_above_hull_meV_per_atom": 92, "cohesive_energy_eV_per_atom": 5.61, "band_gap_eV": 0.0, "states_at_fermi_level_per_eV_per_atom": 0.51, "unenhanced_sommerfeld_coefficient_mJ_per_K2_per_mol_of_atoms": 1.21, "density_g_per_cm3": 9.08, "volume_Å3_per_atom": 18.24, "magnetic_order": "none", "formation_energy_with_spin_orbit_eV_per_atom": -0.797, "band_gap_with_spin_orbit_eV": 0.0, "states_at_fermi_level_with_spin_orbit_per_eV_per_atom": 0.48, "dimensions_of_bonding": 3, "is_polar": false, "nearest_neighbours_Å": {"Ir–Ir": 2.58, "Mg–Ir": 2.63, "Sc–Ir": 2.73}, "neighbours": {"Sc": "6 Ir (2 at 2.73 and 4 at 2.91 Å), 4 Mg (2 at 3.07 and 2 at 3.25 Å) and 5 Sc (1 at 3.09 and 4 at 3.62 Å)", "Mg": "4 Ir at 2.63 Å and 8 Sc (4 at 3.07 and 4 at 3.25 Å)", "Ir": "1 Ir at 2.58 Å, 2 Mg at 2.63 Å and 6 Sc (2 at 2.73 and 4 at 2.91 Å)"}, "lowest_mixture_of_other_formulas": [{"formula": "ScIr", "space_group": "Pm-3m", "share_of_atoms": 0.8, "formation_energy_eV_per_atom": -1.122, "structure_is_from": "the Materials Project"}, {"formula": "Mg", "share_of_atoms": 0.2}], "energy_above_that_mixture_meV_per_atom": 92}, "notes_on_the_results": {"notes": ["No lower state came from starting with parallel or opposed spins."]}, "run_times": {"relaxation_and_ground_state": ["The learned potential PET-MAD, first guess at the structure, which DFT may not use (5 atoms): 11 s on 4 vCPUs (AMD EPYC).", "r²SCAN single point, 9 runs: from 6 s (5 atoms, 96 k-points, spin-polarised) to 31 s (10 atoms, 180 k-points, spin-polarised, light settings) on 4 vCPUs, summing to 2.3 min.", "r²SCAN single point, 2 runs (10 atoms, 180 k-points, spin-polarised, light settings): 9 to 12 s each on 16 vCPUs (AMD EPYC).", "r²SCAN relaxation (5 atoms, 576 k-points, 6 steps): 19 s on 4 vCPUs (Intel Xeon).", "r²SCAN single point with band energies (5 atoms, 576 k-points, bands at 356 k-points): 19 s on 4 vCPUs (AMD EPYC).", "r²SCAN single point with density of states (5 atoms, 256 k-points, 2,048-point k-mesh for the density of states): 16 s on 4 vCPUs (AMD EPYC).", "r²SCAN+SOC single point with density of states (5 atoms, 256 k-points, 2,048-point k-mesh for the density of states): 10 s on 16 vCPUs (AMD EPYC).", "Together these used 22 vCPU-minutes."]}}